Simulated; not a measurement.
{"formula": "LiCd2GaSe4", "space_group": "I-4", "property": "effective masses", "method": {"name": "r²SCAN+rVV10 without spin–orbit coupling or phonons, as the bare bands' conductivity masses, averaged over each edge's carriers at 300 K", "program": "The DFT code and BoltzTraP2 26.3.1", "known_error": "In our tests against HSE06 with spin–orbit coupling, r²SCAN's mean masses were 8% off for the electrons of 12 semiconductors and 13% off for the holes of nine, which were mostly too light."}, "notes": ["A carrier's mass is the harmonic mean over directions.", "The distance to the next band is the least at one k-point, among the states within 0.1 eV of the edge.", "Spin–orbit coupling splits a degenerate valence top, and can make the holes' density-of-states mass lighter.", "The remaining notes are on the crystal's structure and ground state.", "The gap in r²SCAN+rVV10 is typically 20 to 30% too narrow, by our tests."], "values": {"electron_mass_mₑ": 0.17, "electron_masses_by_direction_mₑ": {"in the ab plane": 0.17, "along c": 0.18}, "electron_density_of_states_mass_mₑ": 0.17, "effective_density_of_conduction_states_at_300_K_per_cm3": 1.7e+18, "conduction_bottom_at": "Γ", "distance_to_the_next_conduction_band_eV": 1.54, "hole_mass_mₑ": 0.86, "hole_masses_by_direction_mₑ": {"in the ab plane": 0.87, "along c": 0.84}, "hole_density_of_states_mass_mₑ": 2.1, "effective_density_of_valence_states_at_300_K_per_cm3": 7.7e+19, "valence_top_at": "Γ", "distance_to_the_next_valence_band_eV": 0.0}, "structure": {"cell": {"a": 5.875, "c": 11.77}, "sites": [["Li", "2a", 0, 0, 0], ["Cd", "2b", 0, 0, 0.5], ["Cd", "2c", 0, 0.5, 0.25], ["Ga", "2d", 0, 0.5, 0.75], ["Se", "8g", 0.2214, 0.2573, 0.8728]], "relaxed_in": "r²SCAN+rVV10", "starting_structure": "a calculated one from the Alexandria database"}, "ground_state": {"method": "r²SCAN+rVV10", "program": "dft", "energy_above_hull_meV_per_atom": 2, "magnetic_order": "none"}, "notes_on_the_results": {"notes": ["Two bands meet at the valence top, to within 5 meV."]}, "run_times": {"this_property": ["r²SCAN+rVV10 single point with band energies (8 atoms, 4×4×4 k-mesh, bands at 39 k-points): 35 s on 4 vCPUs (Intel Xeon).", "r²SCAN+rVV10 single point with band energies, 5 runs (8 atoms, 4×4×4 k-mesh): from 15 s (bands at 268 k-points) to 47 s (bands at 320 k-points) on 16 vCPUs (Intel Xeon), summing to 2.2 min.", "BoltzTraP2, band interpolation and Boltzmann transport (8 atoms, 4 bands, 787 irreducible k-points): 24 s on 4 vCPUs (Intel Xeon).", "Together these used 39 vCPU-minutes."]}}